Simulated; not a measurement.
{"formula": "KMo3O6(PO4)2", "space_group": "P2_1/m", "property": "a calculation that gave no result", "of": {"calculation": "magnetocrystalline anisotropy", "settings": {"functional": "r2SCAN", "self-consistent": false}}, "method": {"name": "magnetocrystalline anisotropy, for the crystal as relaxed in r²SCAN+U (U = 2.7 eV on Mo)", "program": "dft"}, "notes": ["The remaining notes are on the crystal's structure and ground state.", "The gap in r²SCAN+U may be too narrow, but a U on Mo or W can also open a gap in a crystal that is really a metal.", "r²SCAN+U can choose the wrong magnetic order, or give one to a crystal that really has none.", "A U can give moments to a compound with one d electron that really has none, as it does the metal SrVO₃, and VO₂, whose ions really pair."], "caution": "The crystal's structure or ground state is in some doubt; see the notes after the results.", "structure": {"cell": {"a": 8.719, "b": 6.411, "c": 10.644, "beta": 111.52}, "sites": [["K", "2e", 0.0133, 0.25, 0.2485], ["Mo", "2e", 0.3405, 0.25, 0.8781], ["Mo", "2e", 0.7339, 0.25, 0.5084], ["Mo", "2e", 0.747, 0.25, 0.83], ["P", "2e", 0.3538, 0.25, 0.5634], ["P", "2e", 0.3887, 0.25, 0.1992], ["O", "2e", 0.2902, 0.25, 0.6796], ["O", "2e", 0.4517, 0.25, 0.0821], ["O", "2e", 0.5356, 0.25, 0.3323], ["O", "2e", 0.5419, 0.25, 0.6154], ["O", "2e", 0.5675, 0.25, 0.8853], ["O", "2e", 0.8494, 0.25, 0.7047], ["O", "2e", 0.888, 0.25, 0.4508], ["O", "2e", 0.9131, 0.25, 0.9733], ["O", "4f", 0.2255, 0.0344, 0.872], ["O", "4f", 0.2769, 0.0601, 0.1895], ["O", "4f", 0.2832, 0.0605, 0.4724]], "relaxed_in": "r²SCAN+U (U = 2.7 eV on Mo)", "starting_structure": "a measured one from the Crystallography Open Database"}, "ground_state": {"method": "r²SCAN+U", "program": "dft", "energy_above_hull_meV_per_atom": 0, "magnetic_order": "ferromagnetic", "kind_of_order_is_decided_in_this_method": false}, "notes_on_the_results": {"notes": ["The anisotropy is not settled, since second variation couldn't be solved, and self-consistent runs alone aren't made for an order of so low a symmetry. The finest k-mesh has 18 points, with a smearing of 0.05 eV.", "The remaining notes are on the crystal's structure and ground state.", "The magnetic order is undecided, since the lowest states are too close to rank with confidence.", "The gap depends on the order: in r²SCAN+U and on the same k-points, another state, with opposed spins and no net moment, has a gap that is 0.14 eV wider."]}, "run_times": {"this_calculation": ["r²SCAN single point with force-theorem magnetic anisotropy, stopped by an error (40 atoms, 18 k-points, spin-polarised): 79 s on 16 vCPUs (AMD EPYC).", "r²SCAN single point (40 atoms, 18 k-points, spin-polarised): 29 s on 16 vCPUs (AMD EPYC).", "pymatgen, Ewald sums of magnetic dipoles: 1 s on 4 vCPUs (Intel Xeon).", "Together these used 29 vCPU-minutes."]}}